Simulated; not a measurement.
{"series": "Ions by the loss of H from PHₙ, in the gas", "what_changes": "the number of H ligands, n", "about": "These values are gathered from the members' own records, and the series may have further members that aren't given here. A pair of members is compared in the methods that have both. The methods disagree on it if two put it in opposite orders, each by more than any stated margin, and it's otherwise too close to tell if one is within that margin. Signs are counted likewise. A percentage is null where the mean size is within the margin. Agreement between methods doesn't show that they're right.", "quantities": [{"quantity": "the threshold at 0 K of dissociative attachment, with the electron on what is lost, in eV", "methods_and_checks": ["A threshold is the least energy that an electron has to bring for the parts at rest, with no barrier or resonance calculated, and a negative one means that the step gives out energy. Single points in PySCF, in a triple-zeta basis with diffuse functions (quadruple zeta for CCSD(T)), on ωB97X-D3(BJ) structures, with a shared spin–orbit shift and, unless the value is vertical, zero-point energy. A member may never have been made. Each ion has the lowest form that any start reached. Other isomers weren't searched for, and may lie lower. Thresholds of attachment aren't checked against measurements."], "members": [{"member": "e⁻ + PH → P + H⁻", "ωB97M-V": 2.34, "PBE0-D3(BJ)": 2.47, "r²SCAN-D4": 2.43, "B2GP-PLYP-D3(BJ)": 2.48, "CCSD(T)": 2.26}, {"member": "e⁻ + PH2 → PH + H⁻", "ωB97M-V": 2.54, "PBE0-D3(BJ)": 2.61, "r²SCAN-D4": 2.57, "B2GP-PLYP-D3(BJ)": 2.68, "CCSD(T)": 2.52}, {"member": "e⁻ + PH3 → PH2 + H⁻", "ωB97M-V": 2.74, "PBE0-D3(BJ)": 2.78, "r²SCAN-D4": 2.67, "B2GP-PLYP-D3(BJ)": 2.87, "CCSD(T)": 2.75}], "agreement": {"margin": 0.05, "all methods": {"on_each_member's_sign": {"agree": 3, "disagree": 0}, "on_each_pair's_order": {"agree": 3, "disagree": 0}}, "PBE0-D3(BJ) against ωB97M-V": {"on_each_member's_sign": {"agree": 3, "disagree": 0}, "on_each_pair's_order": {"agree": 3, "disagree": 0}, "mean_difference": 0.08, "mean_absolute_difference_as_percent_of_the_mean_size": 3.1, "mean_absolute_difference_in_changes_between_members_as_percent_of_their_mean_size": 22.5}, "r²SCAN-D4 against ωB97M-V": {"on_each_member's_sign": {"agree": 3, "disagree": 0}, "on_each_pair's_order": {"agree": 3, "disagree": 0}, "mean_difference": 0.0167, "mean_absolute_difference_as_percent_of_the_mean_size": 2.5, "mean_absolute_difference_in_changes_between_members_as_percent_of_their_mean_size": 40.0}, "B2GP-PLYP-D3(BJ) against ωB97M-V": {"on_each_member's_sign": {"agree": 3, "disagree": 0}, "on_each_pair's_order": {"agree": 3, "disagree": 0}, "mean_difference": 0.137, "mean_absolute_difference_as_percent_of_the_mean_size": 5.4, "mean_absolute_difference_in_changes_between_members_as_percent_of_their_mean_size": 2.5}, "CCSD(T) against ωB97M-V": {"on_each_member's_sign": {"agree": 3, "disagree": 0}, "on_each_pair's_order": {"agree": 3, "disagree": 0}, "mean_difference": -0.03, "mean_absolute_difference_as_percent_of_the_mean_size": 1.4, "mean_absolute_difference_in_changes_between_members_as_percent_of_their_mean_size": 22.5}}}, {"quantity": "the threshold at 0 K of dissociative ionisation, in eV", "methods_and_checks": ["A threshold is the least energy that an electron has to bring for the parts at rest, with no barrier or resonance calculated, and a negative one means that the step gives out energy. Single points in PySCF, in a triple-zeta basis with diffuse functions (quadruple zeta for CCSD(T)), on ωB97X-D3(BJ) structures, with a shared spin–orbit shift and, unless the value is vertical, zero-point energy. A member may never have been made. Each ion has the lowest form that any start reached. Other isomers weren't searched for, and may lie lower. The check that follows covers only the members that are marked as within it. On 16 measured thresholds of dissociative ionisation (of halomethanes, three hydrides and three carbonyls), ωB97M-V is off by a mean of 0.25 eV (2.1%), which passes the limit of 3% that was set beforehand, as do its trends."], "members": [{"member": "e⁻ + PH → P⁺ + H + 2 e⁻", "ωB97M-V": 13.35, "PBE0-D3(BJ)": 13.57, "r²SCAN-D4": 13.72, "B2GP-PLYP-D3(BJ)": 13.33, "CCSD(T)": 13.47}, {"member": "e⁻ + PH2 → PH⁺ + H + 2 e⁻", "ωB97M-V": 13.27, "PBE0-D3(BJ)": 13.45, "r²SCAN-D4": 13.63, "B2GP-PLYP-D3(BJ)": 13.25, "CCSD(T)": 13.37}, {"member": "e⁻ + PH3 → PH2⁺ + H + 2 e⁻", "ωB97M-V": 13.18, "PBE0-D3(BJ)": 13.35, "r²SCAN-D4": 13.51, "B2GP-PLYP-D3(BJ)": 13.18, "CCSD(T)": 13.26}], "agreement": {"margin": 0.05, "all methods": {"on_each_member's_sign": {"agree": 3, "disagree": 0}, "on_each_pair's_order": {"agree": 3, "disagree": 0}}, "PBE0-D3(BJ) against ωB97M-V": {"on_each_member's_sign": {"agree": 3, "disagree": 0}, "on_each_pair's_order": {"agree": 3, "disagree": 0}, "mean_difference": 0.19, "mean_absolute_difference_as_percent_of_the_mean_size": 1.4, "mean_absolute_difference_in_changes_between_members_as_percent_of_their_mean_size": 29.4}, "r²SCAN-D4 against ωB97M-V": {"on_each_member's_sign": {"agree": 3, "disagree": 0}, "on_each_pair's_order": {"agree": 3, "disagree": 0}, "mean_difference": 0.353, "mean_absolute_difference_as_percent_of_the_mean_size": 2.7, "mean_absolute_difference_in_changes_between_members_as_percent_of_their_mean_size": 23.5}, "B2GP-PLYP-D3(BJ) against ωB97M-V": {"on_each_member's_sign": {"agree": 3, "disagree": 0}, "on_each_pair's_order": {"agree": 3, "disagree": 0}, "mean_difference": -0.0133, "mean_absolute_difference_as_percent_of_the_mean_size": 0.1, "mean_absolute_difference_in_changes_between_members_as_percent_of_their_mean_size": 11.8}, "CCSD(T) against ωB97M-V": {"on_each_member's_sign": {"agree": 3, "disagree": 0}, "on_each_pair's_order": {"agree": 3, "disagree": 0}, "mean_difference": 0.1, "mean_absolute_difference_as_percent_of_the_mean_size": 0.8, "mean_absolute_difference_in_changes_between_members_as_percent_of_their_mean_size": 23.5}}}, {"quantity": "the threshold at 0 K of dissociative attachment, with the electron on what remains, in eV", "methods_and_checks": ["A threshold is the least energy that an electron has to bring for the parts at rest, with no barrier or resonance calculated, and a negative one means that the step gives out energy. Single points in PySCF, in a triple-zeta basis with diffuse functions (quadruple zeta for CCSD(T)), on ωB97X-D3(BJ) structures, with a shared spin–orbit shift and, unless the value is vertical, zero-point energy. A member may never have been made. Each ion has the lowest form that any start reached. Other isomers weren't searched for, and may lie lower. Thresholds of attachment aren't checked against measurements."], "members": [{"member": "e⁻ + PH → P⁻ + H", "ωB97M-V": 2.32, "PBE0-D3(BJ)": 2.29, "r²SCAN-D4": 2.34, "B2GP-PLYP-D3(BJ)": 2.33, "CCSD(T)": 2.31}, {"member": "e⁻ + PH2 → PH⁻ + H", "ωB97M-V": 2.28, "PBE0-D3(BJ)": 2.24, "r²SCAN-D4": 2.27, "B2GP-PLYP-D3(BJ)": 2.29, "CCSD(T)": 2.27}, {"member": "e⁻ + PH3 → PH2⁻ + H", "ωB97M-V": 2.28, "PBE0-D3(BJ)": 2.22, "r²SCAN-D4": 2.23, "B2GP-PLYP-D3(BJ)": 2.28, "CCSD(T)": 2.25}], "agreement": {"margin": 0.05, "all methods": {"on_each_member's_sign": {"agree": 3, "disagree": 0}, "on_each_pair's_order": {"agree": 0, "disagree": 0, "too_close_to_tell": 3}}, "PBE0-D3(BJ) against ωB97M-V": {"on_each_member's_sign": {"agree": 3, "disagree": 0}, "on_each_pair's_order": {"agree": 0, "disagree": 0, "too_close_to_tell": 3}, "mean_difference": -0.0433, "mean_absolute_difference_as_percent_of_the_mean_size": 1.9, "mean_absolute_difference_in_changes_between_members_as_percent_of_their_mean_size": null}, "r²SCAN-D4 against ωB97M-V": {"on_each_member's_sign": {"agree": 3, "disagree": 0}, "on_each_pair's_order": {"agree": 0, "disagree": 0, "too_close_to_tell": 3}, "mean_difference": -0.0133, "mean_absolute_difference_as_percent_of_the_mean_size": 1.2, "mean_absolute_difference_in_changes_between_members_as_percent_of_their_mean_size": null}, "B2GP-PLYP-D3(BJ) against ωB97M-V": {"on_each_member's_sign": {"agree": 3, "disagree": 0}, "on_each_pair's_order": {"agree": 0, "disagree": 0, "too_close_to_tell": 3}, "mean_difference": 0.00667, "mean_absolute_difference_as_percent_of_the_mean_size": 0.3, "mean_absolute_difference_in_changes_between_members_as_percent_of_their_mean_size": null}, "CCSD(T) against ωB97M-V": {"on_each_member's_sign": {"agree": 3, "disagree": 0}, "on_each_pair's_order": {"agree": 0, "disagree": 0, "too_close_to_tell": 3}, "mean_difference": -0.0167, "mean_absolute_difference_as_percent_of_the_mean_size": 0.7, "mean_absolute_difference_in_changes_between_members_as_percent_of_their_mean_size": null}}}]}